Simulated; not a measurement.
{"material": "amorphous SiO₂/largely crystalline HfO₂ with an oxide layer of 75% Sr and 25% Mg", "family": "dipole layers between amorphous silica and largely crystalline hafnia", "design": {"dopant": "Mg", "codopant": "Sr", "share": 75}, "added_cations_1e14_per_cm2": {"Mg": 1.81, "Sr": 5.44}, "method": "Learned potentials made this structure. NEP89 quenched the two films, and PET-MAD relaxed them, and then, with every mass set to 25 u, melted the middle of the stack at 5000 K, held it at 3200 K for 4.5 ps, cooled it to 1400 K in 9 ps and then to 100 K, and relaxed it. r²SCAN at 500 eV (PAW, Γ point, dipole correction) then relaxed it for up to 12 steps, towards 0.12 eV/Å. Atoms tagged 0 stayed where the potentials put them, and those tagged 2 moved as one body. The undoped stacks' and crystalline oxides' values were calculated beforehand in the DFT code, with the same PAW files. A threshold shift is the vacuum step of a blank, which is the same stack with a layer of HfO₂, less this stack's.", "check_against_measurements": "This method missed its check: for six elements, differences between mean shifts were 0.32 V off, where 0.25 was allowed and predicting no change gives 0.44. That supports a large change's direction, and not its size. The other quantities are unchecked. Measured with Sr alone, in other stacks: the most negative of five caps of unknown dose (Kirsch et al., Applied Physics Letters, 2008), whose shifts were 0.25 to 0.6 V in size (Sivasubramani et al., VLSI Symposium 2007).", "limits": "There is no silicon channel, gate metal or fixed charge, and the layer was put at the interface by hand. The potentials have no explicit long-range electrostatics. PET-MAD's energies favour large dipoles more than r²SCAN's do, so it probably exaggerates differences between layers. The slab's free faces can set its gap. The melt's height is fixed by an assumed volume for each oxide, which the added thickness mostly repeats.", "note": "This is one small glass. Its step scatters from glass to glass by 0.6 to 1.2 V, depending on the layer, so only the mean of many is a prediction. A state's shares are as the DFT code divides it among the atoms, and another division would give other shares.", "zero_of_the_shifts": "The blank only adds HfO₂ to HfO₂, which should shift nothing, yet its vacuum step lies 0.26 ± 0.05 V from that of the stack with no layer, for an unknown cause. So the zero of these shifts is unsure by about that much, and those from the blank were mostly more negative than the measured ones.", "threshold_shift_of_all_cells_V": {"mean": -1.016, "standard_error": 0.078, "cells": 127, "mean_from_the_stack_with_no_layer": -0.744}, "r2SCAN": {"vacuum_step_hafnia_less_silica_eV": -1.289, "slab_gap_eV": 3.838, "highest_filled_state_shares": {"O": 0.95, "Si": 0.04, "Hf": 0.0, "Sr": 0.01, "Mg": 0.0}, "lowest_empty_state_shares": {"O": 0.39, "Si": 0.0, "Hf": 0.61, "Sr": 0.0, "Mg": 0.0}, "threshold_shift_V": 0.742, "largest_force_left_eV_per_angstrom": 0.073, "dopants": {"Mg": {"effective_coordination_number": 3.82, "oxygen_bond_angstrom": 2.011, "share_of_its_oxygens_on_Si": 0.71, "share_of_its_oxygens_on_Hf": 0.43}, "Sr": {"effective_coordination_number": 5.07, "oxygen_bond_angstrom": 2.506, "share_of_its_oxygens_on_Si": 0.43, "share_of_its_oxygens_on_Hf": 0.61}}, "Si_O_Si_bridges": 43, "oxygens_on_one_Si": 10, "O_O_bonds": 0}, "structure_from_the_learned_potentials": {"cell_angstrom": [10.5, 10.5, 29.0], "elements": "O O Si Si O O O O O Si O O O Si Si Si O O Si O Si O O Si O Si O Si O O O O O O O Si Si O Si O Si Si Si O O O Si Si O Si O O O O Si O O Si O O O O O O Si O O O O O Si O Hf O O O O Hf Hf Hf O O O O O Hf O Hf O Hf O O O O Hf Hf O O Hf O O O Hf Hf Hf O O O O Hf O O Hf O O Hf Hf O O O O O O O O Hf O Hf O O O O Hf O O O Hf Hf O Hf O O Hf O O Sr Mg Sr Mg Sr O O O O O O O Sr Sr Sr", "tags": "0101110001010011111010110011101101100000001000010100000110111011010100112212122211112121211122221212111212221122211211221221111211121221222112121111111111111111", "positions_angstrom": [[4.548, 9.423, 6.296], [9.78, 3.572, 9.384], [1.286, 8.733, 8.905], [10.298, 3.089, 10.825], [5.618, 3.576, 12.573], [2.957, 1.046, 10.358], [8.358, 1.677, 8.466], [8.595, 7.397, 7.759], [8.01, 4.345, 7.571], [4.654, 6.926, 10.217], [7.079, 8.586, 5.806], [0.324, 1.556, 10.856], [4.397, 6.359, 8.683], [4.321, 5.8, 7.186], [7.271, 5.391, 15.591], [5.088, 2.189, 13.308], [6.352, 1.759, 14.273], [4.824, 0.853, 12.425], [9.349, 9.118, 12.211], [0.946, 1.65, 8.448], [9.355, 7.427, 9.286], [2.76, 8.645, 8.217], [5.821, 1.245, 9.68], [5.262, 4.254, 11.17], [8.089, 6.135, 5.58], [7.242, 4.876, 6.227], [9.272, 3.359, 12.093], [4.288, 1.829, 9.776], [7.503, 6.946, 16.201], [6.336, 0.711, 5.324], [10.307, 5.767, 12.877], [6.296, 7.161, 10.199], [6.229, 2.314, 7.363], [7.766, 4.032, 16.395], [4.486, 5.673, 11.348], [0.662, 1.818, 6.837], [0.393, 9.435, 6.23], [3.767, 2.085, 8.298], [6.037, 2.273, 5.766], [2.039, 2.406, 6.261], [8.977, 3.139, 8.035], [6.831, 1.205, 8.364], [1.395, 0.935, 9.834], [0.237, 0.528, 5.931], [6.647, 10.227, 7.743], [4.456, 2.57, 5.625], [3.451, 2.866, 6.88], [7.329, 5.968, 10.572], [1.895, 8.942, 5.788], [0.046, 4.149, 12.88], [9.952, 2.892, 6.752], [6.951, 3.549, 5.254], [3.434, 4.455, 7.163], [9.718, 8.455, 5.637], [8.378, 7.651, 6.172], [4.24, 3.266, 10.455], [3.779, 8.104, 10.774], [3.227, 8.516, 6.643], [8.748, 6.036, 9.832], [0.346, 3.401, 14.242], [3.825, 2.698, 14.162], [3.613, 6.975, 6.316], [8.422, 5.4, 14.451], [6.598, 4.538, 10.289], [6.135, 9.835, 6.246], [9.139, 8.474, 10.591], [0.512, 7.299, 9.082], [8.22, 10.195, 12.618], [0.296, 9.447, 7.843], [5.799, 5.492, 6.62], [8.811, 6.311, 13.2], [1.293, 9.822, 10.071], [1.487, 0.145, 22.216], [5.322, 8.9, 21.737], [8.776, 8.536, 18.601], [0.119, 0.149, 23.689], [0.82, 7.165, 19.946], [9.324, 1.895, 23.316], [1.486, 7.145, 22.215], [9.324, 8.894, 23.319], [1.081, 9.316, 17.912], [8.736, 5.708, 18.69], [6.564, 1.904, 18.081], [3.286, 0.002, 16.233], [5.367, 7.148, 23.695], [7.419, 7.132, 18.213], [8.179, 0.145, 23.744], [5.077, 5.257, 19.673], [2.599, 1.895, 21.932], [10.488, 5.267, 19.613], [1.29, 3.621, 20.104], [6.273, 5.265, 18.088], [0.12, 7.148, 23.69], [8.179, 3.646, 23.743], [4.071, 8.894, 23.32], [6.736, 7.146, 22.221], [6.172, 7.209, 19.949], [0.072, 5.401, 21.732], [2.614, 0.18, 18.25], [7.847, 1.896, 21.933], [6.531, 0.104, 19.993], [1.347, 1.904, 17.969], [7.841, 3.67, 18.44], [1.486, 3.646, 22.215], [5.193, 9.098, 19.591], [8.178, 7.144, 23.746], [5.367, 0.147, 23.694], [7.848, 5.396, 21.932], [3.429, 5.714, 18.78], [5.149, 1.886, 19.596], [7.85, 8.895, 21.933], [5.368, 3.647, 23.695], [4.071, 5.395, 23.321], [5.953, 9.249, 14.704], [0.912, 4.968, 17.935], [4.072, 1.894, 23.322], [7.92, 0.218, 18.089], [6.272, 9.023, 17.786], [0.072, 8.9, 21.732], [5.321, 5.4, 21.738], [3.762, 8.766, 18.199], [0.119, 3.647, 23.688], [2.926, 3.646, 23.743], [9.053, 2.029, 17.857], [3.544, 7.547, 15.483], [10.457, 1.919, 19.482], [6.535, 3.608, 20.086], [6.736, 0.144, 22.222], [9.289, 0.25, 19.626], [8.333, 10.344, 16.209], [9.279, 3.562, 19.859], [2.927, 0.145, 23.744], [4.595, 9.006, 16.151], [0.072, 1.9, 21.73], [2.6, 8.896, 21.929], [1.301, 0.204, 20.072], [9.323, 5.395, 23.317], [6.735, 3.646, 22.221], [5.32, 1.901, 21.737], [2.585, 3.783, 18.328], [4.021, 3.552, 19.888], [2.926, 7.145, 23.742], [0.015, 9.062, 19.547], [2.599, 5.396, 21.931], [3.848, 1.962, 18.006], [5.268, 2.995, 16.216], [7.818, 8.762, 15.138], [2.772, 9.627, 12.189], [6.415, 10.462, 13.217], [2.069, 7.076, 17.388], [1.027, 3.935, 11.552], [3.038, 4.11, 16.425], [5.785, 5.173, 15.116], [3.968, 0.201, 19.836], [0.367, 9.397, 12.561], [8.845, 7.918, 13.448], [7.636, 6.04, 12.147], [3.688, 5.377, 14.242], [8.66, 2.073, 14.933], [1.961, 2.132, 15.463]]}, "structure_after_r2SCAN": {"cell_angstrom": [10.5, 10.5, 29.0], "elements": "O O Si Si O O O O O Si O O O Si Si Si O O Si O Si O O Si O Si O Si O O O O O O O Si Si O Si O Si Si Si O O O Si Si O Si O O O O Si O O Si O O O O O O Si O O O O O Si O Hf O O O O Hf Hf Hf O O O O O Hf O Hf O Hf O O O O Hf Hf O O Hf O O O Hf Hf Hf O O O O Hf O O Hf O O Hf Hf O O O O O O O O Hf O Hf O O O O Hf O O O Hf Hf O Hf O O Hf O O Sr Mg Sr Mg Sr O O O O O O O Sr Sr Sr", "tags": "0101110001010011111010110011101101100000001000010100000110111011010100112212122211112121211122221212111212221122211211221221111211121221222112121111111111111111", "positions_angstrom": [[4.548, 9.423, 6.296], [9.789, 3.574, 9.372], [1.286, 8.733, 8.905], [10.308, 3.087, 10.805], [5.722, 3.542, 12.516], [2.952, 1.078, 10.369], [8.358, 1.677, 8.466], [8.595, 7.397, 7.759], [8.01, 4.345, 7.571], [4.699, 6.92, 10.205], [7.079, 8.586, 5.806], [0.313, 1.546, 10.854], [4.397, 6.359, 8.683], [4.321, 5.8, 7.186], [7.374, 5.415, 15.563], [5.158, 2.199, 13.292], [6.413, 1.757, 14.26], [4.849, 0.861, 12.427], [9.381, 9.136, 12.174], [0.946, 1.65, 8.448], [9.364, 7.428, 9.279], [2.76, 8.645, 8.217], [5.822, 1.249, 9.676], [5.321, 4.244, 11.142], [8.089, 6.135, 5.58], [7.242, 4.876, 6.227], [9.301, 3.388, 12.076], [4.293, 1.842, 9.775], [7.61, 6.956, 16.184], [6.336, 0.711, 5.324], [10.358, 5.797, 12.806], [6.339, 7.146, 10.15], [6.229, 2.314, 7.363], [7.867, 4.064, 16.37], [4.56, 5.671, 11.342], [0.662, 1.818, 6.837], [0.393, 9.435, 6.23], [3.767, 2.085, 8.298], [6.037, 2.273, 5.766], [2.039, 2.406, 6.261], [8.977, 3.139, 8.035], [6.831, 1.205, 8.364], [1.395, 0.94, 9.835], [0.237, 0.528, 5.931], [6.647, 10.227, 7.743], [4.456, 2.57, 5.625], [3.451, 2.866, 6.88], [7.369, 5.959, 10.548], [1.895, 8.942, 5.788], [0.095, 4.178, 12.83], [9.952, 2.892, 6.752], [6.951, 3.549, 5.254], [3.434, 4.455, 7.163], [9.718, 8.455, 5.637], [8.378, 7.651, 6.172], [4.264, 3.287, 10.436], [3.837, 8.102, 10.771], [3.227, 8.516, 6.643], [8.793, 6.025, 9.821], [0.411, 3.438, 14.193], [3.915, 2.763, 14.138], [3.613, 6.975, 6.316], [8.518, 5.427, 14.418], [6.652, 4.526, 10.256], [6.135, 9.835, 6.246], [9.15, 8.478, 10.57], [0.512, 7.299, 9.082], [8.255, 10.215, 12.565], [0.296, 9.447, 7.843], [5.799, 5.492, 6.62], [8.866, 6.336, 13.153], [1.313, 9.827, 10.064], [1.533, 0.183, 22.179], [5.368, 8.937, 21.7], [8.83, 8.569, 18.586], [0.164, 0.187, 23.652], [0.884, 7.201, 19.919], [9.37, 1.932, 23.28], [1.532, 7.183, 22.178], [9.37, 8.931, 23.282], [1.134, 9.345, 17.878], [8.798, 5.748, 18.681], [6.635, 1.935, 18.046], [3.36, 0.039, 16.191], [5.413, 7.186, 23.658], [7.484, 7.16, 18.186], [8.224, 0.182, 23.708], [5.143, 5.297, 19.633], [2.645, 1.933, 21.896], [10.549, 5.308, 19.581], [1.352, 3.658, 20.062], [6.338, 5.29, 18.045], [0.165, 7.186, 23.653], [8.224, 3.683, 23.707], [4.117, 8.932, 23.283], [6.781, 7.183, 22.184], [6.236, 7.242, 19.917], [0.117, 5.439, 21.695], [2.679, 0.21, 18.223], [7.893, 1.933, 21.896], [6.594, 0.125, 19.949], [1.414, 1.939, 17.923], [7.914, 3.704, 18.425], [1.532, 3.683, 22.179], [5.251, 9.13, 19.556], [8.224, 7.182, 23.709], [5.413, 0.185, 23.657], [7.893, 5.434, 21.895], [3.499, 5.759, 18.743], [5.212, 1.92, 19.556], [7.895, 8.932, 21.896], [5.413, 3.685, 23.658], [4.117, 5.432, 23.284], [6.031, 9.253, 14.696], [0.967, 5.007, 17.902], [4.118, 1.932, 23.285], [7.99, 0.244, 18.078], [6.325, 9.036, 17.743], [0.118, 8.937, 21.696], [5.367, 5.438, 21.701], [3.813, 8.808, 18.166], [0.164, 3.684, 23.651], [2.972, 3.684, 23.707], [9.122, 2.061, 17.829], [3.625, 7.578, 15.456], [10.527, 1.958, 19.444], [6.594, 3.645, 20.05], [6.782, 0.182, 22.185], [9.36, 0.288, 19.598], [8.418, 10.368, 16.195], [9.346, 3.594, 19.836], [2.972, 0.183, 23.707], [4.659, 9.039, 16.137], [0.117, 1.938, 21.694], [2.646, 8.933, 21.892], [1.367, 0.238, 20.029], [9.369, 5.433, 23.281], [6.781, 3.683, 22.184], [5.366, 1.938, 21.7], [2.653, 3.824, 18.297], [4.086, 3.589, 19.84], [2.972, 7.183, 23.706], [0.074, 9.09, 19.512], [2.645, 5.433, 21.894], [3.916, 1.99, 17.972], [5.34, 3.038, 16.198], [7.894, 8.781, 15.132], [2.804, 9.639, 12.161], [6.459, 10.461, 13.201], [2.114, 7.109, 17.339], [1.053, 3.934, 11.493], [3.116, 4.147, 16.395], [5.893, 5.19, 15.078], [4.033, 0.234, 19.803], [0.398, 9.413, 12.524], [8.904, 7.938, 13.411], [7.671, 6.065, 12.123], [3.794, 5.422, 14.229], [8.722, 2.101, 14.95], [2.046, 2.169, 15.422]]}, "run_times": ["melt and quench of 2 cells with the learned potential PET-MAD, 64 runs (160 atoms): 2,063 to 6,401 s each on 4 vCPUs (AMD EPYC, Intel Xeon).", "r²SCAN relaxation, 127 runs (160 atoms): 87 to 799 s each on 16 vCPUs (AMD EPYC, Intel Xeon).", "HSE06 single point, 4 runs (160 atoms): 402 to 529 s each on 16 vCPUs (AMD EPYC)."]}